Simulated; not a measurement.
{"formula": "Ga2TaSbO8", "space_group": "Cmmm", "property": "electronic permittivity and Born charges", "method": {"name": "HSE06 perturbation theory, with the ions held, on the structure from r²SCAN", "program": "dft", "known_error": "In our tests of HSE06 on 19 crystals without moments, the electronic permittivity was typically 2% from the measured one, and at worst 35% too low."}, "notes": ["The indices and the reflectance, at normal incidence, hold well below the gap and above the vibrations, and the polarisability is by Clausius and Mossotti's relation. A single permittivity is a mean over directions, and the single index and the reflectance follow from the mean electronic permittivity. The principal indices are listed lowest first, and the birefringence is their spread.", "Tensors have x along a and y in the plane of a and b, and a Born tensor is that of the atom at its site's listed position, with a row for each direction of the field. An element's sites are numbered in the structure's order.", "The structure's stability wasn't tested in HSE06.", "The values leave out spin–orbit coupling.", "The remaining notes are on the crystal's structure and ground state.", "The gap in r²SCAN is typically 20 to 30% too narrow, by our tests."], "structure": {"cell": {"a": 6.42, "b": 6.611, "c": 6.118}, "sites": [["Ga", "4k", 0, 0, 0.2489], ["Ta", "2b", 0.5, 0, 0], ["Sb", "2c", 0.5, 0, 0.5], ["O", "4g", 0.1947, 0, 0], ["O", "4h", 0.195, 0, 0.5], ["O", "8n", 0, 0.3047, 0.2494]], "relaxed_in": "r²SCAN", "starting_structure": "a calculated one from the Alexandria database"}, "values": {"electronic_permittivity": 4.17, "refractive_index": 2.04, "principal_refractive_indices": [1.918, 2.079, 2.124], "birefringence": 0.206, "reflectance_below_the_gap": 0.117, "electronic_polarisability_Å3_per_formula_unit": 15.9, "electronic_permittivity_tensor": [[4.32, 0, 0], [0, 3.68, 0], [0, 0, 4.51]], "born_charges_e": [{"site": "Ga", "mean": 3.79, "tensor": [[3.82, 0, 0], [0, 4.0, 0], [0, 0, 3.54]]}, {"site": "Ta", "mean": 6.6, "tensor": [[7.14, 0, 0], [0, 5.0, 0], [0, 0, 7.67]]}, {"site": "Sb", "mean": 4.82, "tensor": [[4.73, 0, 0], [0, 3.57, 0], [0, 0, 6.16]]}, {"site": "O1", "mean": -2.55, "tensor": [[-4.29, 0, 0], [0, -1.38, 0], [0, 0, -1.98]]}, {"site": "O2", "mean": -2.14, "tensor": [[-2.8, 0, 0], [0, -1.31, 0], [0, 0, -2.3]]}, {"site": "O3", "mean": -2.4, "tensor": [[-1.33, 0, 0], [0, -2.8, 0.34], [0, 0.54, -3.09]]}]}, "ground_state": {"method": "r²SCAN", "program": "dft", "energy_above_hull_meV_per_atom": 43, "magnetic_order": "none"}, "run_times": {"this_property": ["HSE06 single point (12 atoms, 32 k-points): 12 s on 16 vCPUs (Intel Xeon).", "HSE06 DFPT permittivity and Born charges with their ground state (12 atoms, 32 k-points, further k-points of its own for the field's response): 38 s on 16 vCPUs (Intel Xeon).", "Together these used 13 vCPU-minutes."]}}